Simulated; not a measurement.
{"series": "Scattering at NiSi2(111), ending in Si that lies 0.78 Å above the next layer, of Ni, with adsorbed oxygen", "what_changes": "its amount", "about": "These values are gathered from the members' own records, and the series may have further members that aren't given here. A pair of members is compared in the methods that have both. The methods disagree on it if two put it in opposite orders, each by more than any stated margin, and it's otherwise too close to tell if one is within that margin. Signs are counted likewise. A percentage is null where the mean size is within the margin. Agreement between methods doesn't show that they're right.", "quantities": [{"quantity": "drift_lost", "methods_and_checks": ["Plane-wave PAW DFT in the DFT code gave the probabilities with which the face reflects each Bloch state at the Fermi level of a half-infinite crystal into each other one. Boltzmann's equation then gave what that costs a current along the face, with the crystal's own band velocities and one mean free path for all states. Nothing is fitted. Structures were relaxed in r²SCAN (with rVV10 under a sheet), in cells about 1 nm wide, but for steps and ordered layers. A learned potential first relaxed any defects and roughness, and annealed or melted any cover that was laid at random, which may have ordered. All methods share those structures. Faces and their endings were chosen by their geometry, and not by their energies. drift_lost is 0 for a face that keeps every electron's velocity along it, and 1 for a diffuse one, and it passes 1 where electrons are turned back. One minus it is the specularity that gives a thick film the same resistivity under Fuchs' boundary condition on this crystal's own Fermi surface. That isn't the one that the free-electron formula would fit, nor the share that keeps its wavevector. The added resistivity times the thickness is for one such face on a film that is much thicker than the mean free path, and doesn't depend on that path. Both are means over the current's directions in the face, unless one is named. A point defect's cross-section is the rise in drift_lost over the flat bare face's, times the area for each defect. The atoms are frozen. Left out are roughness on scales beyond the cell, any conduction by surface states or by a covering layer itself, collisions while an electron lingers at the face, and a thin film's own quantised bands. This method missed its lab check. The main method differed from 14 measured rises in resistivity of thin single-crystal films, of 6 elemental metals, by a factor of 1.8 on average (all too low), with a guessed roughness or cover and the other face diffuse. In the one magnet it was over fourfold too low. It differed from 12 measured effects of covering or roughening a face by a factor of 2.0 on average, and on differences between one metal's covers did hardly better than predicting none. Nearly all of those measurements are from one laboratory. No compound has a firm check. Earlier calculations of scattering at faces missed too. For adsorbates in eight small cells, a cutoff of 570 eV, a thicker slab and a denser self-consistent mesh each moved drift_lost by at most 1.5%, four times the summed k-points by at most 3% (but one bare face's by 7%), and a deeper and finer relaxation by at most 6%. Cells 1.5 times as wide moved it by at most 3% for four rough faces and by +13% for an oxidised one, and raised four lone adsorbates' cross-sections by 0 to 23%. A smearing of 0.2 eV can itself change a face's reflections. Quantum wave packets, in tight-binding models fitted to DFT, were run on wide unrelaxed films 4 to 10 nm thick, with a lifetime of 15 fs. Their rise over the bulk's resistivity was the following multiple of this model's for the same finite film: 1.07 to 1.4 for rough Cu(111) and Cu(100), 1.4 to 1.6 for rough Rh(111), 1.6 to 2.4 for rough Mo(100), 0.8 to 0.9 for flat Cu(111), 1.2 to 1.3 for flat Rh(111), and 1.6 to 1.9 for flat Mo(100). On flat Cu(100) they gave a rise of 2 to 4%, where this model gives under 0.5%."], "members": [{"member": "flat and bare", "r²SCAN": 0.495, "PBEsol": 0.498, "LAK": 0.51}, {"member": "one adsorbed O in the cell", "note": "It has one in each 151 Å².", "r²SCAN": 0.518, "PBEsol": 0.524, "LAK": 0.532}, {"member": "about 4 O atoms on each nm², laid at random and annealed", "r²SCAN": 0.722, "PBEsol": 0.722, "LAK": 0.737}, {"member": "about 8 O atoms on each nm², laid at random and annealed", "r²SCAN": 0.747, "PBEsol": 0.763, "LAK": 0.755}, {"member": "about 16 O atoms on each nm², laid at random and annealed", "r²SCAN": 0.734, "PBEsol": 0.746, "LAK": 0.747}], "agreement": {"margin": 0.02, "all methods": {"on_each_member's_sign": {"agree": 5, "disagree": 0}, "on_each_pair's_order": {"agree": 7, "disagree": 0, "too_close_to_tell": 3}}, "PBEsol against r²SCAN": {"on_each_member's_sign": {"agree": 5, "disagree": 0}, "on_each_pair's_order": {"agree": 8, "disagree": 0, "too_close_to_tell": 2}, "mean_difference": 0.0074, "mean_absolute_difference_as_percent_of_the_mean_size": 1.2, "mean_absolute_difference_in_changes_between_members_as_percent_of_their_mean_size": 5.7}, "LAK against r²SCAN": {"on_each_member's_sign": {"agree": 5, "disagree": 0}, "on_each_pair's_order": {"agree": 7, "disagree": 0, "too_close_to_tell": 3}, "mean_difference": 0.013, "mean_absolute_difference_as_percent_of_the_mean_size": 2.0, "mean_absolute_difference_in_changes_between_members_as_percent_of_their_mean_size": 2.2}}}]}